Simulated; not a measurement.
{"material": "amorphous Hf₉₃La₇ oxide", "nominal_atomic_percent": {"Hf": 31.37, "La": 2.36, "O": 66.27}, "how_its_cells_were_made": "The learned potential PET-MAD-S 1.6 cooled 6 melts of about 100 atoms (starting temperature 4400 to 4500 K) at 96 to 99 K/ps, with its pressure corrected to DFT's, to 45% of their starting temperature, and then to 300 K in a few ps. VASP, in r²SCAN+rVV10 without spin, then relaxed each glass's atoms and volume at 0 K. Springs kept the hot anions from pairing. So fast a quench leaves more disorder than a real glass has, and the composition may really crystallise or unmix.", "cells": 6, "density": {"method": "The volume that VASP's r²SCAN+rVV10 gave after the learned potential's quench.", "known_error": "It was 4% from the measured density (root mean square) in 45 oxide glasses and dense films.", "g_per_cm3": 9.2}, "thermal_conductivity": {"method": "Calculated by the harmonic theory of Allen and Feldman, in r²SCAN+rVV10 without spin, by our plane-wave PAW DFT code. That relaxed each cell's atoms again at its volume, to 0.003 eV/Å, and found its force constants by perturbation theory, at 500 eV and Γ. They were interpolated to 4×4×4 wavevectors, with the long-ranged forces of the Born charges. A mode's diffusivity sums its couplings to the others by the heat flux, and we gave that sum's delta function a Gaussian's standard deviation of 1.1 meV, which is four spacings of the lower half of the modes. The modes have Bose–Einstein statistics, and the structure is frozen at every temperature. Anharmonicity, the long free paths of sound waves, any electrons' heat and a film's interfaces are left out.", "known_error": "It usually reads low, and it failed its check on films. For about 55 bulk oxide glasses at room temperature, it gave a median 0.8 of the measured value, and 0.65 to 1.1 for eight in ten. About a quarter of those were measured as diffusivities, which we multiplied by our own heat capacities. For 19 oxide and nitride films the median was 0.8 too, but that range was 0.5 to 1.6, and it predicted the changes between one laboratory's films no better than assuming none. In–Zn and In–Ga–Zn oxides read 0.45 to 0.75, and no oxide of Hf or Zr could be checked. Other temperatures are nearly unchecked, and the cold values can be much lower still, as Si₃N₄'s was at 100 K.", "numerical_tests": "In tests on three to fourteen oxide cells each, other k-points, a higher cutoff or HSE06 moved the value at 300 K by under 2%. Twice the atoms moved Al₂O₃'s by 2%, and SiO₂'s by −1 ± 8%. VASP's force constants, with our own sum, agreed within 3% in two cells.", "cautions": ["Some of these results are doubtful; see the notes after them."], "at_300_k_w_per_m_k": 0.85, "its_standard_error_over_the_cells": 0.008, "by_cell_at_300_k_w_per_m_k": {"1": 0.848, "2": 0.831, "3": 0.885, "4": 0.833, "5": 0.848, "6": 0.856}, "thermal_diffusivity_at_300_k_mm2_per_s": 0.339, "by_temperature_w_per_m_k": {"100 K": 0.427, "150 K": 0.583, "200 K": 0.702, "250 K": 0.788, "300 K": 0.85, "400 K": 0.927, "500 K": 0.97, "600 K": 0.996}, "notes_on_the_results": {"cautions": ["In cells 1 and 4, some interpolated modes away from Γ are imaginary, and are left out."]}}, "minimum_thermal_conductivity": {"method": "Cahill and Pohl's formula, for comparison, with the speeds of sound from Voigt's averages of VASP's r²SCAN+rVV10 elastic constants. For those a learned potential proposed how the ions follow a strain.", "known_error": "For about 75 oxides and nitrides, the value at 300 K was a median 1.0 times the measured one, and 0.7 to 1.6 for eight in ten. Such cells' Young's moduli average about a fifth under the measured ones, so the speeds are probably a tenth low.", "longitudinal_and_transverse_speeds_km_per_s": [4.65, 2.4], "at_300_k_w_per_m_k": 0.88, "at_high_temperature_w_per_m_k": 0.97}, "thermodynamics": {"method": "Our harmonic sums over the same r²SCAN+rVV10 modes of our DFT code, at constant volume.", "known_error": "They weren't checked against measurements. They leave out anharmonicity, expansion, the glass transition and the configurational entropy.", "heat_capacity_j_per_g_k": {"100 K": 0.118, "150 K": 0.173, "200 K": 0.216, "250 K": 0.249, "300 K": 0.273, "400 K": 0.303, "500 K": 0.32, "600 K": 0.33}, "vibrational_entropy_at_300_k_j_per_k_and_mole_of_atoms": 20.8, "zero_point_energy_mev_per_atom": 66.3}, "vibrations": {"method": "Our sums over the same harmonic r²SCAN+rVV10 modes and Allen–Feldman diffusivities of our DFT code, with the cells pooled. A participation ratio is 1 where all atoms share a mode's energy equally.", "known_error": "They weren't checked against measurements. In four cells of various glasses, VASP's wavenumbers agreed within about 5 cm⁻¹ (root mean square). So small a cell describes the lowest band poorly, and overstates a localised mode's participation ratio.", "columns": ["per cent of the modes", "their mean diffusivity in mm²/s", "per cent of the conductivity at 300 K", "their mean participation ratio at Γ", "per cent of the infrared intensity at Γ, by the Born charges of every cell"], "by_wavenumber_per_cm": {"0 to 50": [2.1, 0.761, 6.2, 0.19, 0.3], "50 to 100": [8.7, 0.471, 15.6, 0.24, 0.9], "100 to 150": [10.7, 0.402, 16.1, 0.26, 1.6], "150 to 200": [9.3, 0.337, 11.4, 0.32, 3.3], "200 to 250": [8.3, 0.246, 7.1, 0.35, 6.1], "250 to 300": [6.6, 0.264, 5.8, 0.34, 13.7], "300 to 350": [6.3, 0.306, 6.1, 0.33, 15.9], "350 to 400": [6.6, 0.312, 6.1, 0.33, 14.8], "400 to 450": [7.0, 0.318, 6.2, 0.32, 11.9], "450 to 500": [6.9, 0.32, 5.6, 0.33, 10.0], "500 to 550": [6.8, 0.289, 4.6, 0.31, 7.1], "550 to 600": [5.9, 0.275, 3.5, 0.29, 6.0], "600 to 650": [4.0, 0.282, 2.2, 0.28, 2.9], "650 to 700": [3.4, 0.286, 1.7, 0.26, 1.6], "700 to 750": [3.4, 0.243, 1.3, 0.24, 1.6], "750 to 800": [3.0, 0.148, 0.6, 0.17, 1.3], "800 to 850": [0.9, 0.077, 0.1, 0.08, 0.7], "850 to 900": [0.2, 0.02, 0.0, 0.02, 0.2]}}, "dielectric_response": {"method": "Perturbation theory in r²SCAN+rVV10 by our DFT code, on a shifted 2×2×2 mesh, with the ions' part from the harmonic modes at Γ. One soft mode can dominate that part in a cell, so these are medians over every cell.", "known_error": "These weren't themselves checked against measurements. In 356 oxide cells both constants were a median 2% above those of a method in VASP, whose static constant erred by about 25% against measured oxides. That one was 1.6 to 1.8 times too high for five of nine films with much La or Zr, and only 0.4 to 0.6 of the four highest measured constants, those of Nb₂O₅, SrTa₂O₆, LaLuO₃ and a bismuth borate.", "electronic_dielectric_constant": 4.35, "static_dielectric_constant": 21.7, "mean_born_charges_e": {"Hf": 4.97, "La": 4.37, "O": -2.51}}, "run_times": ["r²SCAN+rVV10 relaxation, perturbation theory with a field and Allen–Feldman sums in our DFT code, 6 runs (98 to 101 atoms): 747 to 930 s each on 16 vCPUs (AMD EPYC)."]}